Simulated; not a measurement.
{"formula": "AlN", "crystal": "AlN", "space_group": "P6_3mc", "property": "how much a point defect lowers the lattice thermal conductivity", "of": {"defect": "Ce on Al's site", "site": "2b (0.3333, 0.6667, 0.0017)", "charge": 0, "unpaired_electrons": 1, "guest's_distance_from_that_site_in_r²SCAN_Å": 0.0, "masses_amu": {"Ce": 140.1, "Al": 27.0}, "1e20_per_cm3_as_percent_of_the_atoms": 0.1}, "series": ["Defects on Al's site in AlN, at a charge of 0, as scatterers of heat", "Ce on Al's site in AlN, at each charge, as a scatterer of heat", "Ce on Al's site in different crystals, at a charge of 0, as a scatterer of heat"], "method": {"programs": "VASP 6.6.1 for the forces, phono3py 4.13 for three-phonon scattering and the Boltzmann equation, FourPhonon 1.3 for four-phonon scattering, and our own scripts for the sum over the three lowest branches, isotope scattering (by Tamura's formula), relaxations, force constants and T-matrix", "steps": ["The defect's spin and starting structure were taken from a separate search of ours in VASP, among several structures. By that search's energies in r²SCAN, set against HSE06's band edges, this is its stable charge for Fermi levels from 2.94 to 5.46 eV above the valence-band top, in a gap of 5.6 eV.", "It was relaxed in r²SCAN in supercells of 72 and 192 sites, and from r²SCAN's structure in HSE06 and in PBEsol in 72, each at that method's own lattice constants, with its spin held. Since one k-point can distort a defect in the small supercell, r²SCAN relaxed it there with 3 symmetric ones, and the force that one alone then leaves was taken out of the other two methods' relaxations. Its distances and stretching constants are given for the large supercell in r²SCAN, and for the small one in the other two. ", "In each of those, force constants were calculated for the guest and its first neighbours, and for any far-moved or spin-bearing atoms and their neighbours, by moves of ±0.02 Å, with symmetry used for equivalent atoms. In r²SCAN's small supercell that was done for the nearest 18 atoms, out to about the second neighbours, and every method takes the outer ones' part from there. HSE06 and PBEsol take the change from the small supercell to the large one from r²SCAN. Further out, to about 9 Å, the change in the force constants comes from the defect's strain and the pure crystal's third-order constants.", "Each phonon's rate of scattering is the T-matrix's, which holds to all orders for one defect in an endless crystal (after Mingo and others, 2010). It's averaged over the defect's orientations, multiplied by the concentration, and added to the phonon's other rates. A rate that is given for a frequency is a weighted mean over the phonons within about 12% of it, each scaled to it as the fourth power (or within about 20% and as the square, for the pure crystal's). So near a sharp resonance it can be far from the rate at that very frequency. Mass and bonds interfere, so their separate parts don't add up to the whole. A resonance here is a frequency at which one scattering channel's phase shift rises through an odd multiple of π/2, where that channel scatters as strongly as it can. It may be sharp or very broad, and is counted only if the shift goes on by at least 0.1π before it falls back. The shifts are found with the crystal's spectrum smoothed over about 0.2% of its highest frequency, so a resonance that needs a sharper feature of that spectrum, such as a flat band's edge, isn't counted. In 200 tests on coarser grids of frequencies and wavevectors, 96% gave the same result within 3%. In the others the lowest resonance moved by up to 60%, or was found on only one grid.", "The pure crystal was relaxed in each method, at 0 K and with no thermal expansion. HSE06's was relaxed in r²SCAN with the hybrid's change in the forces and stress added, as found in a supercell of 72 atoms.", "Its harmonic force constants come from moving each atom by ±0.02 Å, in r²SCAN in a supercell of 192 atoms. HSE06's and PBEsol's are those, plus the method's own difference from r²SCAN in 72 atoms. Each supercell has one k-point, away from Γ, and a cutoff of 420 eV. The dipoles' long-range part has VASP's Born charges in PBEsol, and the electronic permittivity in r²SCAN from our DFT code. It's multiplied by 1.01 in HSE06 and 0.92 in PBEsol, as fitted to their distant force constants.", "Its third- and fourth-order constants were fitted to the forces in small, randomly shaken supercells, in r²SCAN and in PBEsol. HSE06 has no fit of its own. It takes r²SCAN's, with the third order multiplied by 0.99, the ratio of the two methods' cubic forces in one shaken supercell.", "The conductivity is the lattice's alone, with three-phonon, four-phonon and natural isotope scattering, and is a mean over directions unless one is named. Relaxation times were summed over a mesh of 10,625 wavevectors, except in the three lowest branches, which our own script summed over 6,000 distinct ones that crowd towards Γ. There the three- and four-phonon rates are interpolated, with the three-phonon ones near Γ calculated on meshes two and four times as fine. For longer waves than were calculated, both are taken to fall as the square of the frequency. What the full solution of the Boltzmann equation adds to the relaxation times' result was taken from a mesh of 2,025 wavevectors, and the tunnelling between branches was added."], "known_error": "This method missed our pass mark against measurements at 300 K. For 11 impurities that give few free carriers, r²SCAN's added thermal resistivity is typically off by a factor of 1.6, either way, where the mark was 1.5. The worst three are off by 2.5 to 3, and the conductivity itself typically by 22%. Of 21 pairs of their samples that differ clearly, 15 are in the right order. A twelfth impurity gave no result. The change in the force constants is cut off beyond the nearest atoms, in every method alike. Against r²SCAN's own forces for a frozen sound wave, on ten dopants, that put the bonds' part of the scattering off by about 10% in the middle of the acoustic band, and by a typical factor of 1.5 (2.7 at worst) at the lowest frequencies tested, either way. Against published calculations of 12 defects, r²SCAN's added resistivity is within 40% for nine. For three shallow dopants it's about two to four times smaller than theirs, which we haven't explained."}, "results": {"r²SCAN": {"mean_conductivity_at_300_K_W_per_m_K": {"pure": 339, "1e17 per cm³": 335, "1e18 per cm³": 313, "1e19 per cm³": 239, "1e20 per cm³": 107, "1e21 per cm³": 28.0}, "defects_per_cm3_that_lower_it_by": {"a tenth": 1.4e+18, "half": 3.4e+19}, "with_1e20_defects_per_cm3": {"fall_at_300_K_percent": 69, "added_thermal_resistivity_at_300_K_m_K_per_kW": 6.4, "conductivity_at_300_K_with_part_of_the_scattering_W_per_m_K": {"the change of mass alone": 128, "the change of the bonds alone": 150}, "other_conductivities_W_per_m_K": {"across c, at 300 K": {"pure": 347, "with_defects": 106}, "along c, at 300 K": {"pure": 324, "with_defects": 108}, "at 200 K": {"pure": 724, "with_defects": 132}, "at 400 K": {"pure": 219, "with_defects": 89.4}, "at 600 K": {"pure": 129, "with_defects": 67.3}, "with boundaries that limit free paths to 20 nm, at 300 K": {"pure": 36.8, "with_defects": 27.8}, "with boundaries that limit free paths to 100 nm, at 300 K": {"pure": 103, "with_defects": 54.9}, "with boundaries that limit free paths to 1000 nm, at 300 K": {"pure": 227, "with_defects": 78.3}}, "below_which_half_of_the_heat_is_carried_by_relaxation_times_at_300_K": {"frequency_THz": {"pure": 5.4}, "free_path_nm": {"pure": 280}}, "mean_scattering_rates_of_phonons_at_300_K_per_ns": {"2 THz": {"by_the_defects": 11, "by_their_mass_alone": 3.1, "by_their_bonds_alone": 1.2, "in_the_pure_crystal": 3.2}, "3 THz": {"by_the_defects": 780, "by_their_mass_alone": 33, "by_their_bonds_alone": 8.4, "in_the_pure_crystal": 7.0}, "4 THz": {"by_the_defects": 160, "by_their_mass_alone": 340, "by_their_bonds_alone": 51, "in_the_pure_crystal": 13}, "6 THz": {"by_the_defects": 88, "by_their_mass_alone": 120, "by_their_bonds_alone": 210, "in_the_pure_crystal": 32}, "8 THz": {"by_the_defects": 110, "by_their_mass_alone": 58, "by_their_bonds_alone": 110, "in_the_pure_crystal": 63}, "12 THz": {"by_the_defects": 110, "by_their_mass_alone": 72, "by_their_bonds_alone": 46, "in_the_pure_crystal": 150}}}, "lowest_resonance": {"frequency_THz": 3.0}, "the_guest's_neighbours": [{"to": "3 N", "distance_Å": 2.22, "stretching_constant_eV_per_Å2": 10.2}, {"to": "1 N", "distance_Å": 2.29, "stretching_constant_eV_per_Å2": 8.1}], "Al's_neighbours_in_the_pure_crystal": [{"to": "3 N", "distance_Å": 1.89, "stretching_constant_eV_per_Å2": 9.0}, {"to": "1 N", "distance_Å": 1.9, "stretching_constant_eV_per_Å2": 8.2}], "principal_stiffnesses_against_moving_that_atom_alone_eV_per_Å2": {"Ce": [21.0, 21.5, 21.5], "Al in the pure crystal": [20.8, 23.0, 23.0]}}, "HSE06": {"mean_conductivity_at_300_K_W_per_m_K": {"pure": 334, "1e17 per cm³": 330, "1e18 per cm³": 308, "1e19 per cm³": 235, "1e20 per cm³": 105, "1e21 per cm³": 27.3}, "defects_per_cm3_that_lower_it_by": {"a tenth": 1.4e+18, "half": 3.4e+19}, "with_1e20_defects_per_cm3": {"fall_at_300_K_percent": 69, "added_thermal_resistivity_at_300_K_m_K_per_kW": 6.5, "conductivity_at_300_K_with_part_of_the_scattering_W_per_m_K": {"the change of mass alone": 127, "the change of the bonds alone": 143}, "other_conductivities_W_per_m_K": {"across c, at 300 K": {"pure": 342, "with_defects": 104}, "along c, at 300 K": {"pure": 320, "with_defects": 107}, "at 200 K": {"pure": 712, "with_defects": 129}, "at 400 K": {"pure": 216, "with_defects": 88.2}, "at 600 K": {"pure": 127, "with_defects": 66.4}, "with boundaries that limit free paths to 20 nm, at 300 K": {"pure": 36.8, "with_defects": 27.9}, "with boundaries that limit free paths to 100 nm, at 300 K": {"pure": 102, "with_defects": 54.7}, "with boundaries that limit free paths to 1000 nm, at 300 K": {"pure": 224, "with_defects": 77.6}}, "below_which_half_of_the_heat_is_carried_by_relaxation_times_at_300_K": {"frequency_THz": {"pure": 5.3}, "free_path_nm": {"pure": 280}}, "mean_scattering_rates_of_phonons_at_300_K_per_ns": {"2 THz": {"by_the_defects": 13, "by_their_mass_alone": 3.2, "by_their_bonds_alone": 1.6, "in_the_pure_crystal": 3.3}, "3 THz": {"by_the_defects": 810, "by_their_mass_alone": 35, "by_their_bonds_alone": 11, "in_the_pure_crystal": 7.1}, "4 THz": {"by_the_defects": 150, "by_their_mass_alone": 350, "by_their_bonds_alone": 74, "in_the_pure_crystal": 14}, "6 THz": {"by_the_defects": 90, "by_their_mass_alone": 110, "by_their_bonds_alone": 200, "in_the_pure_crystal": 32}, "8 THz": {"by_the_defects": 120, "by_their_mass_alone": 59, "by_their_bonds_alone": 110, "in_the_pure_crystal": 65}, "12 THz": {"by_the_defects": 100, "by_their_mass_alone": 72, "by_their_bonds_alone": 43, "in_the_pure_crystal": 150}}}, "lowest_resonance": {"frequency_THz": 2.9}, "the_guest's_neighbours": [{"to": "3 N", "distance_Å": 2.2, "stretching_constant_eV_per_Å2": 11.2}, {"to": "1 N", "distance_Å": 2.29, "stretching_constant_eV_per_Å2": 8.2}], "Al's_neighbours_in_the_pure_crystal": [{"to": "3 N", "distance_Å": 1.89, "stretching_constant_eV_per_Å2": 8.8}, {"to": "1 N", "distance_Å": 1.9, "stretching_constant_eV_per_Å2": 7.9}], "principal_stiffnesses_against_moving_that_atom_alone_eV_per_Å2": {"Ce": [21.2, 22.1, 22.1], "Al in the pure crystal": [20.6, 22.8, 22.8]}}, "PBEsol": {"mean_conductivity_at_300_K_W_per_m_K": {"pure": 308, "1e17 per cm³": 305, "1e18 per cm³": 285, "1e19 per cm³": 219, "1e20 per cm³": 99.7, "1e21 per cm³": 26.6}, "defects_per_cm3_that_lower_it_by": {"a tenth": 1.6e+18, "half": 3.6e+19}, "with_1e20_defects_per_cm3": {"fall_at_300_K_percent": 68, "added_thermal_resistivity_at_300_K_m_K_per_kW": 6.8, "conductivity_at_300_K_with_part_of_the_scattering_W_per_m_K": {"the change of mass alone": 118, "the change of the bonds alone": 144}, "other_conductivities_W_per_m_K": {"across c, at 300 K": {"pure": 314, "with_defects": 98.5}, "along c, at 300 K": {"pure": 297, "with_defects": 102}, "at 200 K": {"pure": 644, "with_defects": 123}, "at 400 K": {"pure": 201, "with_defects": 83.4}, "at 600 K": {"pure": 118, "with_defects": 62.5}, "with boundaries that limit free paths to 20 nm, at 300 K": {"pure": 35.5, "with_defects": 27.0}, "with boundaries that limit free paths to 100 nm, at 300 K": {"pure": 97.6, "with_defects": 52.6}, "with boundaries that limit free paths to 1000 nm, at 300 K": {"pure": 211, "with_defects": 74.6}}, "below_which_half_of_the_heat_is_carried_by_relaxation_times_at_300_K": {"frequency_THz": {"pure": 5.2}, "free_path_nm": {"pure": 260}}, "mean_scattering_rates_of_phonons_at_300_K_per_ns": {"2 THz": {"by_the_defects": 13, "by_their_mass_alone": 3.8, "by_their_bonds_alone": 1.2, "in_the_pure_crystal": 3.7}, "3 THz": {"by_the_defects": 750, "by_their_mass_alone": 46, "by_their_bonds_alone": 8.3, "in_the_pure_crystal": 7.8}, "4 THz": {"by_the_defects": 140, "by_their_mass_alone": 390, "by_their_bonds_alone": 50, "in_the_pure_crystal": 15}, "6 THz": {"by_the_defects": 87, "by_their_mass_alone": 90, "by_their_bonds_alone": 170, "in_the_pure_crystal": 36}, "8 THz": {"by_the_defects": 120, "by_their_mass_alone": 65, "by_their_bonds_alone": 98, "in_the_pure_crystal": 70}, "12 THz": {"by_the_defects": 94, "by_their_mass_alone": 68, "by_their_bonds_alone": 36, "in_the_pure_crystal": 180}}}, "lowest_resonance": {"frequency_THz": 3.0}, "the_guest's_neighbours": [{"to": "3 N", "distance_Å": 2.19, "stretching_constant_eV_per_Å2": 10.6}, {"to": "1 N", "distance_Å": 2.27, "stretching_constant_eV_per_Å2": 7.8}], "Al's_neighbours_in_the_pure_crystal": [{"to": "3 N", "distance_Å": 1.89, "stretching_constant_eV_per_Å2": 8.8}, {"to": "1 N", "distance_Å": 1.9, "stretching_constant_eV_per_Å2": 7.9}], "principal_stiffnesses_against_moving_that_atom_alone_eV_per_Å2": {"Ce": [20.1, 21.0, 21.0], "Al in the pure crystal": [19.6, 21.8, 21.8]}}}, "agreement": "At 300 K, 1e20 of these defects per cm³ lower the mean conductivity by 69% in r²SCAN, 69% in HSE06 and 68% in PBEsol. So the methods agree closely on the added resistivity, whose largest value is 1.06 times the smallest. Beside that of the Al that it replaces, the guest's mean stiffness is 4% lower in r²SCAN, 1% lower in HSE06 and 2% lower in PBEsol. In every method the changes of mass and of the bonds scatter about equally. The lowest resonance is at 3.0 THz in r²SCAN, 2.9 THz in HSE06 and 3.0 THz in PBEsol.", "structure": {"host": {"cell_in_Å": {"r²SCAN": {"a": 3.105, "c": 4.976}, "HSE06": {"a": 3.104, "c": 4.975}, "PBEsol": {"a": 3.113, "c": 4.982}}, "sites_in_r²SCAN": [["Al", "2b", 0.3333, 0.6667, 0.0017], ["N", "2b", 0.3333, 0.6667, 0.3833]], "starting_structure": "a measured one from the Crystallography Open Database"}, "the_guest's_place_in_r²SCAN_as_fractions_of_the_cell": [0.332, 0.666, 0.003], "nearby_atoms_in_r²SCAN_in_Å_from_the_guest_with_x_along_a_and_y_in_the_plane_of_a_and_b": [["Ce", 0.0, 0.0, 0.0], ["N", 1.82, -1.05, -0.72], ["N", 0.0, 2.1, -0.72], ["N", -1.82, -1.05, -0.72], ["N", 0.0, 0.0, 2.29], ["N", 0.0, 0.0, -3.01], ["Al", 1.62, -0.93, -2.56], ["Al", 0.0, 1.87, -2.56], ["Al", -1.62, -0.93, -2.56], ["Al", 1.59, -0.92, 2.6], ["Al", -1.57, 2.76, -0.01], ["Al", 0.0, 1.84, 2.6], ["Al", 1.61, -2.74, -0.01], ["Al", 3.18, -0.01, -0.01], ["Al", 1.58, 2.76, -0.01], ["Al", -3.18, -0.01, -0.01], ["Al", -1.59, -0.92, 2.6], ["Al", -1.6, -2.74, -0.01]]}, "notes": {"on all the methods": ["These values are for this defect alone, spread at random, with no clusters or precipitates. The higher concentrations may be far more than the crystal can dissolve.", "Scattering by the defect's spin, or by its hopping between equivalent distortions, is left out.", "Spin–orbit coupling is left out.", "In r²SCAN, the added resistivity at 1e20 per cm³ changes by 2% without the finest mesh of wavevectors, by relaxation times, and by 4% if the second neighbours' own force constants come from the strain alone.", "The pure crystal's own force constants and scattering rates were calculated once beforehand, in 203 core-hours, which the runs below leave out."], "on PBEsol": ["Its highest filled level lies only 0.15 eV below the lowest empty one of that spin. The force constants are sensitive to that gap, and phonons may also scatter by exciting the electrons, which is left out."]}, "run_times": ["r²SCAN relaxation in VASP, 3 runs (72 to 192 atoms): 1,031 to 1,794 s each on 32 vCPUs (AMD EPYC, Intel Xeon).", "r²SCAN relaxation in VASP (72 atoms): 192 s on 16 vCPUs (AMD EPYC).", "r²SCAN force constants in VASP, 2 runs (72 atoms): 1,332 to 2,971 s each on 16 vCPUs (AMD EPYC).", "the change in the force constants, and the supercell's stability, 4 runs: 2 s each on 4 vCPUs (AMD EPYC).", "r²SCAN force constants in VASP, 4 runs (192 atoms): 3,062 to 3,972 s each on 32 vCPUs (AMD EPYC, Intel Xeon).", "the T-matrix, and the Boltzmann equation in phono3py, 3 runs: 219 to 295 s each on 16 vCPUs (AMD EPYC, Intel Xeon).", "the scattering's phase shifts, for any resonances, 3 runs: 55 to 75 s each on 16 vCPUs (AMD EPYC, Intel Xeon).", "HSE06 relaxation in VASP (72 atoms): 4,370 s on 16 vCPUs (Intel Xeon).", "HSE06 single point, with the orbitals' phases, in VASP (72 atoms): 2,992 s on 16 vCPUs (Intel Xeon).", "HSE06 force constants in VASP, 2 runs (72 atoms): 12,587 to 18,470 s each on 16 vCPUs (AMD EPYC, Intel Xeon).", "PBEsol relaxation in VASP (72 atoms): 337 s on 16 vCPUs (AMD EPYC).", "PBEsol force constants in VASP (72 atoms): 1,433 s on 16 vCPUs (AMD EPYC)."]}